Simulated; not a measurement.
{"formula": "Bi2FeInO6", "space_group": "R3", "property": "relaxed structure and formation energy", "method": {"name": "r²SCAN+U (U = 2.5 eV on Fe)", "program": "dft", "known_error": "On oxides and halides with a U in our tests, it missed measured formation enthalpies by 0.03 eV per atom and volumes by 1% on average. Its competing phases and elements may have used any of our builds. Put on one zero, their energies agreed within 0.13 meV per atom in nine of ten, but about one magnetic run in fifty ended in another state."}, "notes": ["A learned potential took the relaxation's first steps, and DFT finished it. No distortion of lower symmetry was looked for, except any that an order of spins or orbitals brings, so the crystal may be unstable against one.", "The values with spin–orbit coupling rest on a further run, with no atom moved and the spins started along c. All the others leave it out. In our tests on four compounds of Pb, formation energies lay 0.12 eV per atom below measured enthalpies on average without the coupling, and 0.03 below with it.", "The hull is built from a list of measured and predicted phases of these elements, in the same method. Most of those were relaxed by a learned potential and then loosely by DFT, which in a few left the potential's cell as it was.", "The energies of the metals with a U, and of O₂, F₂ and Cl₂, each have a shift that is fitted to measured formation enthalpies.", "A label such as Bi1 counts that element's sites, in the structure's order.", "Our list of phases has no other structure of this formula, so none was compared.", "Its gap is called direct or indirect in the zone of the magnetic cell, which is twice as large as the crystal's primitive cell and folds its bands.", "In our tests on oxides, the gap in r²SCAN with a U missed measured ones by 0.5 eV on average, and was about as often too wide as too narrow.", "r²SCAN+U can choose the wrong magnetic order, or give one to a crystal that really has none."], "structure": {"cell": {"a": 5.732, "c": 14.276}, "sites": [["Bi", "3a", 0, 0, 0], ["Bi", "3a", 0, 0, 0.4986], ["Fe", "3a", 0, 0, 0.2174], ["In", "3a", 0, 0, 0.7186], ["O", "9b", 0.0976, 0.3484, 0.2776], ["O", "9b", 0.0997, 0.7285, 0.7812]], "relaxed_in": "r²SCAN+U (U = 2.5 eV on Fe)", "before_relaxation": {"source": "a calculated one from the Alexandria database", "space_group": "R3", "cell": {"a": 5.769, "c": 14.492}, "sites": [["Bi", "3a", 0, 0, 0], ["Bi", "3a", 0, 0, 0.5], ["Fe", "3a", 0, 0, 0.2172], ["In", "3a", 0, 0, 0.7197], ["O", "9b", 0.0875, 0.3461, 0.2796], ["O", "9b", 0.0927, 0.7218, 0.7837]]}}, "values": {"formation_energy_eV_per_atom": -1.559, "energy_above_hull_meV_per_atom": 38, "band_gap_eV": 2.61, "gap_is_direct": false, "least_direct_gap_eV": 2.63, "density_g_per_cm3": 8.39, "volume_Å3_per_atom": 13.54, "magnetic_order": "antiferromagnetic", "kind_of_order_is_decided_in_this_method": true, "net_moment_μB_per_formula_unit": 0.0, "formation_energy_with_spin_orbit_eV_per_atom": -1.465, "band_gap_with_spin_orbit_eV": 2.51, "dimensions_of_bonding": 3, "is_polar": true, "nearest_neighbours_Å": {"Fe–O": 1.98, "In–O": 2.11, "Bi–O": 2.25}, "neighbours": {"Bi1": "6 O (3 at 2.25 and 3 at 2.56 Å)", "Bi2": "6 O (3 at 2.29 and 3 at 2.49 Å)", "Fe": "6 O (3 at 1.98 and 3 at 2.13 Å) [FeO₆ octahedron, angles 78 to 103°]", "In": "6 O (3 at 2.11 and 3 at 2.25 Å) [InO₆ octahedron, angles 78 to 103°]", "O1": "1 Fe at 1.98 Å, 1 In at 2.25 Å and 2 Bi at 2.29 and 2.56 Å", "O2": "1 In at 2.11 Å, 1 Fe at 2.13 Å and 2 Bi at 2.25 and 2.49 Å"}, "shortest_distances_of_other_pairs_Å": {"Bi–Fe": 3.1, "Bi–In": 3.14}, "lowest_mixture_of_other_formulas": [{"formula": "Bi2O3", "space_group": "P2_1/c", "share_of_atoms": 0.5, "formation_energy_eV_per_atom": -1.373, "structure_is_from": "the Materials Project"}, {"formula": "Fe2O3", "space_group": "R-3c", "share_of_atoms": 0.25, "formation_energy_eV_per_atom": -1.703, "structure_is_from": "the Materials Project"}, {"formula": "In2O3", "space_group": "Ia-3", "share_of_atoms": 0.25, "formation_energy_eV_per_atom": -1.94, "structure_is_from": "the Materials Project"}], "energy_above_that_mixture_meV_per_atom": 38}, "notes_on_the_results": {"notes": ["Through its 6 O, Bi1 shares a face with 1 Fe, edges with 3 In, and corners with 6 Bi (Bi–O–Bi 115 to 118°) and 3 Fe. Through its 6 O, Bi2 shares a face with 1 In, edges with 3 Fe, and corners with 6 Bi (Bi–O–Bi 115 to 118°) and 3 In. Through its 6 O, Fe shares a face with 1 Bi, edges with 3 Bi, and corners with 3 Bi and 6 In. Through its 6 O, In shares a face with 1 Bi, edges with 3 Bi, and corners with 3 Bi and 6 Fe.", "The formation energy is relative to rhombohedral Bi, Fe's fitted energy, tetragonal In and O₂'s fitted energy.", "Occupations of the d shells' natural orbitals, out of 1 for each spin, with U = 2.5 eV on Fe: Fe, majority 1.00 × 3, 0.99 × 2 and minority 0.25, 0.24, 0.10 × 3."]}, "run_times": {"relaxation_and_ground_state": ["The learned potential PET-OMat, first guess at the structure, which DFT may not use (10 atoms): 12 s on 4 vCPUs (AMD EPYC).", "r²SCAN+U single point, 5 runs: from 8 s (10 atoms, 4×4×4 k-mesh, light settings) to 13 s (20 atoms, 32 k-points, spin-polarised, light settings) on 4 vCPUs (AMD EPYC), summing to 54 s.", "r²SCAN+U single point, 5 runs (spin-polarised): from 8 s (20 atoms, 32 k-points, light settings) to 38 s (20 atoms, 162 k-points) on 16 vCPUs (AMD EPYC), summing to 80 s.", "r²SCAN+U relaxation (10 atoms, 4×4×4 k-mesh, spin-polarised, 7 steps): 23 s on 4 vCPUs (AMD EPYC).", "r²SCAN+U single point with band energies, 5 runs (20 atoms, spin-polarised): from 18 s (24 k-points, bands at 16 k-points) to 84 s (162 k-points, bands at 132 k-points) on 16 vCPUs (AMD EPYC), summing to 3.9 min.", "r²SCAN+U+SOC single point with band energies (20 atoms, 24 k-points, bands at 16 k-points): 96 s on 16 vCPUs (AMD EPYC).", "Together these used 1.9 vCPU-hours."]}}